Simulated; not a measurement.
{"film": "amorphous Ga–Zn oxide (Ga:Zn = 1:1)", "defect": "one added H", "method": "Plane-wave PAW DFT in VASP 6.6.1, with the potentials In_d, Ga_d_GW, Zn, O and H, at 450 eV, in a periodic amorphous cell of about 72 metal atoms, made self-consistent at the one k-point (¼, ¼, ¼). Each run begins with a rough one in PBEsol, which in a charged cell gives a BRMIX warning, as it starts from neutral atoms. Every run is a single point at a structure that r²SCAN relaxed in our DFT code, in a cell that a learned potential had quenched. A defect's structure is a minimum from a search about one site. It needn't be the lowest there, nor its charge the stable one. The cell has one defect for about 100 O, and a uniform background cancels any charge. Its O are matched to the perfect film's by the least movement, which also names any vacant site, and a distance from the defect is from the nearest of that site and its H. The O K edge is the absorption of X-rays by one O's 1s electron, in the dipole approximation, as the mean of three polarisations. The cell is made self-consistent, without spin, with a whole 1s electron or half of one taken from that O and from the cell, in the meta-GGA r²SCAN or LAK. With that density held, the empty levels are found at four special k-points. A line's energy is its level, plus the cost in total energy of the whole hole in the same functional, plus one constant for each method, which puts crystalline ZnO's highest peak at 537.6 eV, the median of seven published spectra, which span 1.1 eV. Lines are Gaussians, 1 eV wide at half height, and there are no vibrations or excitations of a second electron. Everything is for 528 to 548 eV. The edge is where the cross-section first reaches 0.25 Mb, the mean energy is weighted by it, and a peak is a maximum that stands out by 3% of the highest. An initial-state shift is the depth of r²SCAN's 1s level with no hole, less the mean in the perfect cell. For that, the levels of the half of the atoms that lie furthest from the defect are aligned with the perfect cell's. The O is the hydroxyl's, or at a vacancy the one within 4 Å whose level the vacancy changes most, up or down. It's compared with the O at the same site of the perfect film. A film's spectrum would be the mean over all its O. The initial-state shifts aren't corrected for the charged defect's periodic images or background. In, Ga and Zn count as bonded to O within 2.65, 2.35 and 2.5 Å, and to H within 2.45, 2.2 and 2.25, and H to O within 1.3.", "film's_making": "The film is modelled by 8 cubic, periodic and stoichiometric cells of 162 atoms, with no surface and no hydrogen of their own. A learned potential cooled each from a melt, at 10 K/ps from 1,900 to 700 K, at no pressure. r²SCAN relaxed the cells to zero pressure, though a cube keeps a shear stress of about 1 GPa, and aged them: it put a vacancy (neutral, and +2) or a proton at each O, or a hydride beside each metal atom, relaxed, undid that and relaxed again, and kept any form that was over 0.04 eV lower with no O–O or metal–metal bond. A wider search can still find lower ones. A sputtered or ALD film isn't made so, and its structure may differ.", "known_errors": "At three sites in r²SCAN with a whole hole, a 3×3×3 mesh in place of the four k-points changed the cross-section by 1% on average, and moved the edge and peaks by at most 0.1 eV, though a faint peak can come or go. No larger cell was tried, and no second code has repeated a spectrum.", "lab_check": "Six measured peaks of crystalline β-Ga₂O₃, In₂O₃ and Mg(OH)₂ were compared with our nearest ones. On the scale that we had fixed beforehand, from the highest peaks of ZnO and MgO, r²SCAN's with a whole hole were 1.0 eV off on average, or 30% of the peaks' spacing, which misses our bar of 15%. That matched different peaks of MgO, so after seeing the spectra we set the scale here on ZnO alone. On it the miss is 0.5 eV (15%) with a whole hole in either functional, which is no fresh test. Half a hole does as well on the oxides, but gives no separate first peak in the hydroxide. The heights weren't checked, and we found no measured spectrum of a film like these or of a defect.", "series": "O K edges: added H atoms in amorphous Ga–Zn oxide (Ga:Zn = 1:1)", "cell": {"name": "cell 5, site 79", "atoms_with_no_defect": "Ga36 Zn36 O90", "side_Å": 12.7, "film's_density_g/cm³": 5.17}, "charge": "+1", "hydrogen_is": "a hydroxyl", "atoms_within_4_Å_of_the_defect_or_described_below,_by_their_numbers_in_this_cell,_xyz_in_Å": "H 162: 0.00 0.00 0.00; O 141: -0.55 -0.63 -0.50; O 116: 1.38 0.83 1.36; Zn 61: 0.66 -0.88 -2.12; Ga 32: -0.39 -2.24 0.82; Zn 47: -2.32 0.59 -0.43; O 126: 2.20 -0.22 -1.15; Ga 10: 2.44 -0.58 0.68; O 138: -1.84 1.45 1.22; O 145: -1.06 -1.25 2.19; O 79: 1.45 -2.30 0.48; Zn 66: 1.19 2.68 0.61; Ga 30: -1.53 0.44 2.71; O 98: 1.36 2.55 -1.35; Ga 21: 2.67 1.36 -1.90; Ga 33: 1.48 0.53 3.19; O 76: -3.35 -0.99 -0.73; O 122: -0.15 -0.17 -3.68; O 86: -1.61 -3.35 -0.09; O 94: 2.33 -1.13 2.87; O 77: -0.16 0.99 3.83; O 88: -3.05 2.00 -1.55; Ga 13: -2.74 -2.56 -1.34; O 125: 1.38 -2.72 -2.57", "O": "atom 141", "is": "a hydroxyl's O", "neighbours_(and_how_many_O_each_metal_has)": "Zn at 2.05 Å (4 O), Ga at 2.08 Å (5 O), Zn at 2.15 Å (4 O); H at 0.978 Å", "from_the_defect_Å": 0.98, "in_the_perfect_film": "Ga at 1.85 Å (4 O), Zn at 1.92 Å (4 O), Zn at 2.02 Å (4 O)", "moved_from_there_Å": 0.56, "initial-state_shift_in_r²SCAN_eV": 1.03, "of_which_the_change_from_the_perfect_film_eV": 1.34, "absorption_in_the_perfect_film": {"cross-section_in_Mb_at_every_0.5_eV_from_528_eV": {"r²SCAN, whole hole": "0.00 0.00 0.00 0.00 0.00 0.00 0.01 0.05 0.14 0.31 0.57 0.78 0.85 0.86 0.82 0.78 0.81 0.94 1.08 1.12 1.13 1.03 0.82 0.64 0.51 0.45 0.42 0.36 0.31 0.33 0.36 0.36 0.33 0.33 0.35 0.37 0.35 0.33 0.34 0.36 0.38", "r²SCAN, half a hole": "0.00 0.00 0.00 0.00 0.00 0.01 0.04 0.09 0.18 0.32 0.48 0.62 0.74 0.78 0.75 0.73 0.79 0.94 1.09 1.24 1.39 1.37 1.19 0.96 0.80 0.69 0.57 0.46 0.43 0.46 0.46 0.43 0.40 0.42 0.45 0.43 0.39 0.39 0.40 0.42 0.42", "LAK, whole hole": "0.00 0.00 0.00 0.00 0.00 0.00 0.02 0.07 0.18 0.38 0.61 0.73 0.79 0.83 0.81 0.76 0.80 0.92 1.04 1.10 1.08 0.96 0.76 0.60 0.48 0.42 0.40 0.35 0.31 0.33 0.37 0.36 0.33 0.33 0.36 0.37 0.34 0.32 0.33 0.35 0.37"}, "peaks_in_eV_(and_Mb)": {"r²SCAN, whole hole": "534.2 (0.86), 537.9 (1.13), 543.2 (0.37), 545.5 (0.37)", "r²SCAN, half a hole": "534.4 (0.78), 538.2 (1.41), 545.0 (0.45)", "LAK, whole hole": "534.6 (0.83), 537.7 (1.10), 543.2 (0.37), 545.3 (0.37)"}, "edge_eV": {"r²SCAN, whole hole": 532.36, "r²SCAN, half a hole": 532.27, "LAK, whole hole": 532.21}, "mean_energy_eV": {"r²SCAN, whole hole": 538.65, "r²SCAN, half a hole": 539.06, "LAK, whole hole": 538.61}}, "absorption_with_the_defect": {"cross-section_in_Mb_at_every_0.5_eV_from_528_eV": {"r²SCAN, whole hole": "0.00 0.00 0.00 0.00 0.00 0.00 0.00 0.00 0.00 0.01 0.03 0.09 0.24 0.54 0.89 1.16 1.31 1.39 1.34 1.27 1.23 1.18 1.09 0.96 0.83 0.72 0.65 0.55 0.46 0.40 0.35 0.31 0.29 0.29 0.28 0.29 0.29 0.31 0.35 0.34 0.32", "r²SCAN, half a hole": "0.00 0.00 0.00 0.00 0.00 0.00 0.00 0.00 0.00 0.01 0.04 0.10 0.21 0.36 0.52 0.66 0.76 0.80 0.90 1.12 1.36 1.51 1.60 1.54 1.37 1.20 1.01 0.83 0.70 0.59 0.52 0.46 0.41 0.37 0.35 0.36 0.37 0.40 0.40 0.36 0.35", "LAK, whole hole": "0.00 0.00 0.00 0.00 0.00 0.00 0.00 0.00 0.00 0.01 0.03 0.10 0.27 0.57 0.88 1.14 1.33 1.42 1.38 1.23 1.10 1.06 1.05 0.94 0.79 0.69 0.64 0.56 0.47 0.40 0.35 0.31 0.28 0.28 0.28 0.29 0.29 0.31 0.34 0.34 0.32"}, "peaks_in_eV_(and_Mb)": {"r²SCAN, whole hole": "536.5 (1.39)", "r²SCAN, half a hole": "539.1 (1.60), 546.7 (0.41)", "LAK, whole hole": "536.6 (1.43)"}, "edge_eV": {"r²SCAN, whole hole": 534.01, "r²SCAN, half a hole": 534.15, "LAK, whole hole": 533.95}, "mean_energy_eV": {"r²SCAN, whole hole": 539.16, "r²SCAN, half a hole": 539.97, "LAK, whole hole": 539.13}}, "change_from_the_perfect_film_eV": {"edge": {"r²SCAN, whole hole": 1.65, "r²SCAN, half a hole": 1.88, "LAK, whole hole": 1.74}, "mean energy": {"r²SCAN, whole hole": 0.51, "r²SCAN, half a hole": 0.91, "LAK, whole hole": 0.52}}, "run_times": ["r²SCAN ground state, with core levels and field gradients, in VASP, 2 runs (162 to 163 atoms): 502 to 818 s each on 16 vCPUs (AMD EPYC).", "r²SCAN single point with a core hole, and its absorption at that density, in VASP, 2 runs (162 to 163 atoms): 1,661 to 1,741 s each on 16 vCPUs (Intel Xeon).", "r²SCAN single point with half a core hole, and its absorption at that density, in VASP, 2 runs (162 to 163 atoms): 2,159 to 2,162 s each on 16 vCPUs (AMD EPYC).", "LAK single point with a core hole, and its absorption at that density, in VASP, 2 runs (162 to 163 atoms): 1,890 to 2,731 s each on 16 vCPUs (AMD EPYC).", "LAK ground state, with core levels and field gradients, in VASP, 2 runs (162 to 163 atoms): 539 to 651 s each on 16 vCPUs (AMD EPYC, Intel Xeon)."]}